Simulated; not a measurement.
{"formula": "RbErMgCl6", "space_group": "P-31c", "property": "effective masses", "method": {"name": "r²SCAN+rVV10 without spin–orbit coupling or phonons, as the bare bands' conductivity masses, averaged over each edge's carriers at 300 K", "program": "Our DFT code and BoltzTraP2 26.3.1"}, "notes": ["A carrier's mass is the harmonic mean over directions.", "The distance to the next band is the least at one k-point, among the states within 0.1 eV of the edge.", "Real 4f levels, which are left out, can lie within the gap, and then take the place of a band edge.", "The remaining notes are on the crystal's structure and ground state.", "Er is calculated as trivalent, with its 4f electrons held in the core, so their moment and levels are left out. Its PAW file is pslibrary's, regenerated with an added f projector that was set by agreement with VASP.", "The gap in r²SCAN+rVV10 is usually too narrow, but the 4f levels that are left out, above all Pr's and Tb's, can really lie inside a wide gap, and make the real one narrower still."], "caution": "Some of these results are doubtful; see the notes after them.", "structure": {"cell": {"a": 6.65, "c": 14.163}, "sites": [["Rb", "2b", 0, 0, 0], ["Er", "2c", "1/3", "2/3", 0.25], ["Mg", "2d", "2/3", "1/3", 0.25], ["Cl", "12i", 0.0114, 0.3785, 0.6467]], "relaxed_in": "r²SCAN+rVV10", "starting_structure": "a calculated one from the Alexandria database"}, "values": {"electron_mass_mₑ": 3.2, "electron_masses_by_direction_mₑ": {"in the ab plane": 2.2, "along c": 26}, "electron_density_of_states_mass_mₑ": 6.3, "effective_density_of_conduction_states_at_300_K_per_cm3": 4e+20, "conduction_bottom_at": "Γ", "distance_to_the_next_conduction_band_eV": 0.0, "hole_mass_mₑ": 6.6, "hole_masses_by_direction_mₑ": {"in the ab plane": 5.0, "along c": 19}, "hole_density_of_states_mass_mₑ": 13, "effective_density_of_valence_states_at_300_K_per_cm3": 1.2e+21, "valence_top_at": "M", "distance_to_the_next_valence_band_eV": 0.0}, "ground_state": {"method": "r²SCAN+rVV10", "program": "our DFT code", "energy_above_hull_meV_per_atom": 21, "magnetic_order_without_4f_moments": "none"}, "notes_on_the_results": {"on_the_method": {"known_error": "We have no test on bands as narrow as its electrons' and holes', whose masses depend strongly on the functional, and whose real carriers often hop as small polarons."}}, "run_times": {"this_property": ["Our DFT code, r²SCAN+rVV10 single point with band energies, 5 runs (18 atoms, 32 k-points): from 13 s (bands at 20 k-points) to 65 s (bands at 320 k-points) on 16 vCPUs (Intel Xeon), summing to 3.0 min.", "BoltzTraP2, band interpolation and Boltzmann transport (18 atoms, 20 bands, 193 irreducible k-points): 7 s on 4 vCPUs (AMD EPYC).", "Together these used 48 vCPU-minutes."]}}